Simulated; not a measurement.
{"formula": "ZnNi9O10", "space_group": "P-1", "property": "dielectric response", "method": {"name": "r²SCAN+U (U = 2.4 eV on Ni) finite displacements for the vibrations and the Born charges, by forces and Berry phases, and HSE06 perturbation theory for the electronic permittivity, at 0 K, in its magnetic order", "program": "dft", "known_error": "In our tests of this method on magnetic insulators in which HSE06 gave a value, most of them with a U, the electronic permittivity was typically 5% from the measured one (12 crystals, whose mean errors reached 10%), and the static one typically 7% (15, many measured at room temperature, whose mean errors reached 21%)."}, "notes": ["The indices and the reflectance, at normal incidence, hold well below the gap and above the vibrations, and the polarisability is by Clausius and Mossotti's relation. A single permittivity is a mean over directions, and the single index and the reflectance follow from the mean electronic permittivity. The principal indices are listed lowest first, and the birefringence is their spread.", "Tensors have x along a and y in the plane of a and b, and a Born tensor is that of the atom at its site's listed position, with a row for each direction of the field. An element's sites are numbered in the structure's order.", "The listed frequencies are harmonic, at Γ and transverse, with each degenerate set given once. Stability away from Γ wasn't calculated.", "The remaining notes are on the crystal's structure and ground state.", "In our tests on oxides of divalent Mn or Ni, the gap in r²SCAN with a U was mostly too narrow, by up to 1.8 eV.", "r²SCAN+U can choose the wrong magnetic order, or give one to a crystal that really has none."], "caution": "Some of these results are doubtful; see the notes after them.", "values": {"static_permittivity": 12.5, "electronic_permittivity": 5.02, "ionic_permittivity": 7.52, "refractive_index": 2.24, "principal_refractive_indices": [2.239, 2.239, 2.244], "birefringence": 0.005, "reflectance_below_the_gap": 0.147, "electronic_polarisability_Å3_per_formula_unit": 25.2, "static_permittivity_tensor": [[12.5, 0.3, 0.2], [0.3, 12.7, 0.3], [0.2, 0.3, 12.5]], "electronic_permittivity_tensor": [[5.02, 0.01, 0], [0.01, 5.02, 0.01], [0, 0.01, 5.02]], "born_charges_e": [{"site": "Zn", "mean": 2.48, "tensor": [[2.48, 0, -0.01], [0, 2.47, 0.01], [0, 0, 2.48]]}, {"site": "Ni1", "mean": 2.18, "tensor": [[2.2, -0.01, -0.01], [-0.01, 2.13, 0.03], [0, 0.03, 2.2]]}, {"site": "Ni2", "mean": 2.18, "tensor": [[2.18, 0.02, 0.03], [0.02, 2.2, 0.03], [0.02, 0.04, 2.16]]}, {"site": "Ni3", "mean": 2.17, "tensor": [[2.17, 0.01, 0.02], [0.01, 2.19, 0], [0.01, 0, 2.14]]}, {"site": "Ni4", "mean": 2.17, "tensor": [[2.16, 0.03, 0.01], [0.03, 2.17, 0.03], [0.01, 0.03, 2.17]]}, {"site": "Ni5", "mean": 2.18, "tensor": [[2.14, 0.02, 0], [0.02, 2.2, 0.01], [0.01, 0, 2.19]]}, {"site": "O1", "mean": -2.19, "tensor": [[-2.17, -0.02, -0.02], [-0.02, -2.21, -0.01], [0, 0, -2.18]]}, {"site": "O2", "mean": -2.18, "tensor": [[-2.18, -0.02, -0.05], [-0.02, -2.19, -0.02], [-0.01, -0.04, -2.16]]}, {"site": "O3", "mean": -2.18, "tensor": [[-2.17, -0.01, -0.02], [-0.02, -2.19, -0.02], [-0.03, -0.03, -2.17]]}, {"site": "O4", "mean": -2.21, "tensor": [[-2.23, -0.03, 0.02], [-0.02, -2.26, -0.01], [0.02, 0, -2.16]]}, {"site": "O5", "mean": -2.21, "tensor": [[-2.23, -0.04, 0], [-0.05, -2.17, 0.01], [-0.01, 0.01, -2.24]]}, {"site": "O6", "mean": -2.23, "tensor": [[-2.19, 0.03, -0.02], [0.04, -2.23, -0.04], [-0.02, -0.03, -2.26]]}], "infrared_active_frequencies_cm-1": [154, 163, 168, 181, 186, 190, 197, 205, 215, 221, 264, 269, 274, 291, 297, 353, 361, 369, 376, 379, 382, 384, 387, 389, 398, 414, 419, 425, 474, 504, 521, 523, 529], "permittivity_that_each_adds": [0.09, 0.11, 0.09, 0.02, 0.02, 0.02, 0.02, 0.0, 0.0, 0.01, 0.02, 0.03, 0.01, 0.02, 0.02, 0.03, 0.06, 2.12, 0.78, 0.51, 0.88, 1.55, 0.32, 0.78, 0.03, 0.0, 0.0, 0.0, 0.0, 0.0, 0.0, 0.0, 0.0], "other_optical_frequencies_cm-1": [168, 190, 193, 203, 205, 209, 219, 228, 275, 278, 295, 302, 334, 356, 367, 379, 383, 384, 395, 411, 503, 520, 524, 534], "highest_polar_longitudinal_frequency_cm-1": 591}, "structure": {"cell": {"a": 5.135, "b": 5.924, "c": 6.625, "alpha": 77.18, "beta": 75.09, "gamma": 73.28}, "sites": [["Zn", "1a", 0, 0, 0], ["Ni", "1c", 0, 0.5, 0], ["Ni", "2i", 0.2005, 0.3002, 0.5996], ["Ni", "2i", 0.2005, 0.7995, 0.6001], ["Ni", "2i", 0.3989, 0.6, 0.2005], ["Ni", "2i", 0.3997, 0.1002, 0.2005], ["O", "1f", 0.5, 0, 0.5], ["O", "1h", 0.5, 0.5, 0.5], ["O", "2i", 0.0997, 0.4003, 0.2999], ["O", "2i", 0.1004, 0.8993, 0.3023], ["O", "2i", 0.3017, 0.6982, 0.8987], ["O", "2i", 0.3025, 0.2012, 0.8994]], "relaxed_in": "r²SCAN+U (U = 2.4 eV on Ni)", "starting_structure": "a calculated one from the Materials Project"}, "ground_state": {"method": "r²SCAN+U", "program": "dft", "energy_above_hull_meV_per_atom": 13, "magnetic_order": "antiferromagnetic"}, "notes_on_the_results": {"notes": ["Perturbation theory here doesn't take r²SCAN with spin, so the electronic permittivity is HSE06's, on the same structure. The field's k-mesh was a little too coarse. So HSE06's response is corrected by half of the change that PBEsol+U shows from that mesh to a converged one, since HSE06's electronic permittivity changed by about that share in our tests. Uncorrected, the mean electronic permittivity is 4.98.", "Of the 7.52 that the ions add to the mean permittivity, 2.12 comes from the vibration at 369 cm⁻¹ (kinetic energy 80% O and 20% Ni), 1.55 from that at 384 cm⁻¹ (82% O and 18% Ni) and 0.88 from that at 382 cm⁻¹ (88% O and 12% Ni). The lowest vibration that adds 0.1 or more is at 163 cm⁻¹ (66% Zn and 30% Ni), and adds 0.11. The polar vibrations' mean frequency, weighted by what each adds and taken over inverse squares, is 351 cm⁻¹. That leaves out those under 163 cm⁻¹, which together add only 0.09.", "The lowest optical vibration's kinetic energy is 55% Zn and 39% Ni, and the highest one's 97% O.", "The structure's symmetry forbids piezoelectricity.", "For comparison, the crystal was relaxed again and calculated wholly in PBEsol, with a U of 6.2 eV on Ni. Its volume there is 0.2% smaller. Its gap on the k-mesh is then 2.60 eV. That gives a mean electronic permittivity of 5.74 and a static one of 13.6, with the lowest vibration at 149 cm⁻¹. That relaxation, and any run in PBEsol with phonons or Berry phases, count in this record's times, but not in its values."]}, "run_times": {"this_property": ["r²SCAN+U finite-difference Γ-point phonons with their ground state (40 atoms, 32 k-points, spin-polarised): 3.1 h on 16 vCPUs (AMD EPYC).", "r²SCAN+U single point with Berry-phase polarisation, 61 runs (40 atoms, 48 k-points, spin-polarised): 5.7 to 15 min each on 16 vCPUs, summing to 8.3 h.", "HSE06 single point (40 atoms, 12 k-points, spin-polarised): 66 s on 16 vCPUs (AMD EPYC).", "HSE06 DFPT permittivity and Born charges with their ground state (40 atoms, 12 k-points, spin-polarised): 57 min on 32 vCPUs (AMD EPYC).", "PBEsol+U single point, 3 runs (40 atoms, spin-polarised): from 20 s (32 k-points) to 78 s (120 k-points) on 16 vCPUs (AMD EPYC), summing to 2.5 min.", "PBEsol+U single point with band energies, 4 runs (40 atoms, 120 k-points, spin-polarised): from 60 s (bands at 22 k-points) to 1.9 min (bands at 110 k-points) on 16 vCPUs (AMD EPYC), summing to 6.2 min.", "PBEsol+U DFPT permittivity and Born charges with their ground state (40 atoms, 12 k-points, spin-polarised): 8.6 min on 16 vCPUs (AMD EPYC).", "PBEsol+U DFPT permittivity and Born charges with their ground state (40 atoms, 48 k-points, 192-point k-mesh for the field's response in a reduced basis, spin-polarised): 22 min on 32 vCPUs (Intel Xeon).", "PBEsol+U relaxation (40 atoms, 32 k-points, spin-polarised, 5 steps): 29 s on 16 vCPUs (AMD EPYC).", "PBEsol+U DFPT Γ-point phonons, permittivity and Born charges with their ground state (40 atoms, 48 k-points, further k-points of its own for the field's response, spin-polarised): 13 min on 16 vCPUs (AMD EPYC).", "Together these used 232 vCPU-hours."]}}